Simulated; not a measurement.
{"film": "amorphous As₂Se₃", "guest": "Ti", "charge": "0", "method": "Plane-wave PAW DFT in our DFT code, at Γ, in fixed periodic cells with one added atom of the guest. Many starts were proposed by a learned potential, and r²SCAN found every structure here, with a cutoff of 330 eV, coarse grids and a held total spin. Energies are single points at those structures, with a free spin and the program's search for lower electronic states, in r²SCAN, r²SCAN+rVV10 and PBEsol at 570 eV, and in HSE06 and DD-PBE0 at 510 eV. (The cutoffs are smooth, and the program's warnings quote their upper ends, 10% higher.) Another method may prefer another site, spin or path than r²SCAN's. DD-PBE0 is PBE0 with 1/ε∞ of exact exchange, here 0.13. A full shell with a wide gap was tested for a magnetic state only in r²SCAN. There is no spin–orbit coupling, and no thermal or zero-point term. A cell's highest filled and lowest empty Kohn–Sham levels are given where they lie at the guest, shifted for its images, which can put them outside the gap.", "cells": "The film is modelled by 6 periodic cells, with no surface, which were chosen from 10 for a low energy and a wide gap. First a learned NEP potential quenched them from the melt at a median rate of about 0.5 K/ps under 0.3 GPa, and the learned PET-MAD-S 1.6 annealed those. r²SCAN, in an earlier build of our DFT code, then aged each by keeping whichever of over 100 local disturbances lowered it, and r²SCAN+rVV10 relaxed it to zero stress. This record uses 2 of them.", "check_against_measurements": "This film and charge haven't been checked. In the method's main check, which it missed, singly charged ions' barriers in SiO₂ and As₂Se₃ were about a quarter too low. Six looser comparisons were from 56% too low to 31% too high, and four disputed or doubtful measurements were missed by factors of 2 to 9.", "known_errors": "Cells' barriers scatter by a median 21% of their mean. A missed chain leaves a barrier too high, and a missed site too low. Searched twice as hard from another seed, 11 barriers under 2.8 eV moved by a mean of 7% (37% at worst). Higher ones are usually too high: 11 moved by a mean of 12% (39% at worst), mostly downwards. The RPA, at r²SCAN's structures, differed from 113 full shells' barriers by a mean of 4%, and VASP's r²SCAN from 14 barriers by 1%. In cells four times as large, 9 barriers at charge +1 moved by a mean of 1.4%, and 3 other saddles weren't found again. Real films have rarer and deeper traps, and other defects, than a few small cells do.", "film_alone": {"atoms_in_a_cell": {"As": 42, "Se": 63}, "density_g_per_cm3": 4.47, "r²SCAN_permittivity_at_Γ_as_a_median_of_three_cells": {"static": 10.57, "optical": 7.47}, "gap_at_Γ_eV": {"r²SCAN": 1.52, "r²SCAN+rVV10": 1.5, "PBEsol": 1.23, "HSE06": 2.0, "DD-PBE0": 2.0}, "flaws_summed_over_these_cells": {"As with 4 bonds": 1, "Se with 3 bonds": 2, "Se with 1 bonds": 1}}, "definitions": "A cell's barrier is the highest top on the lowest chain of hops found that takes the guest from its lowest site to a site at least 10 Å away, and counts from the lowest site. The search, in r²SCAN, pulled the guest from the low sites in many directions, ran elastic bands between some of them, converged the saddles that mattered, and relaxed to both sides of each. The other methods were run only at the first site and r²SCAN's one or two highest tops, so they can miss their own highest. It's that atom's own barrier, with no field and no other defect. The charge is the whole cell's, and the barrier has no correction for its images. The film's strain energy is that of its atoms as they stand, with the guest taken away, over the untouched film. Its lasting change compares the last site with the first, each emptied and relaxed. Two of the film's atoms count as bonded up to 0.33 Å over their covalent radii's sum, unless both are Si, Ge, B or P and they share two or more N, O or C neighbours. A bond is listed as broken or made only if their distance also changes by over 0.5 Å, and a metal's contacts with metals, Si or Ge aren't listed.", "this_charge's_mean_energy_over_the_stablest_at_mid-gap_eV": {"r²SCAN": 0.0, "HSE06": 0.0}, "methods_spread_percent_of_r²SCAN's": 18, "methods_agree_on_the_cells'_order": true, "rates": {"about": "log₁₀ of the rate a second of such a move, from each method's mean barrier, with an assumed prefactor of 10¹³ a second, no field, and the film and the charge unchanged. An error of 0.2 eV is 1.5 powers of ten at 400 °C.", "100 °C": {"r²SCAN": -27.1, "r²SCAN+rVV10": -26.8, "PBEsol": -22.5, "HSE06": -29.8, "DD-PBE0": -26.8, "r²SCAN's_slowest_and_fastest_cells": [-31.0, -23.4]}, "400 °C": {"r²SCAN": -9.2, "r²SCAN+rVV10": -9.1, "PBEsol": -6.7, "HSE06": -10.7, "DD-PBE0": -9.1, "r²SCAN's_slowest_and_fastest_cells": [-11.4, -7.2]}}, "by_cell": {"cell 1": {"search": "5 paths that a learned potential proposed, 347 pulls (135 of them drawing together atoms of the film that had lost a bond) and 17 bands met 339 sites and 33 converged saddles, in 27,360 force calls, of which the last 3,938 gained little or nothing.", "r²SCAN": {"lowest_site": {"film's_bonds_changed": {"broken": {"As–Se": 6, "Se–Se": 1}, "made": {"As–Se": 3, "As–As": 1}}, "neighbours_Å": "Se 2.40, Se 2.42, Se 2.45, Se 2.46, Se 2.87", "guest's_Bader_charge_e": 1.67, "cell's_moment_μB": 0, "lowest_empty_level": {"over_the_film's_valence_edge_eV": 1.37, "share_on_the_guest": 0.44}, "film's_strain_energy_eV": 3.53, "atoms_within_3.6_Å_of_the_guest_xyz": "Se 1.91 1.36 0.52; Se 0.67 -2.31 -0.17; Se -2.22 0.84 0.59; Se -0.06 0.58 -2.40; Se 0.27 0.24 2.85; As 1.56 2.19 -1.72; As -2.83 1.45 -1.61; As -1.54 -3.22 -0.30"}, "highest_top": {"distance_from_the_lowest_site_Å": 2.1, "film's_bonds_changed_since_then": {"broken": {"As–Se": 2}, "made": {"As–Se": 2}}, "neighbours_Å": "Se 2.57, Se 2.59, Se 2.63, Se 2.73, Se 2.77, Se 2.82, As 3.06", "guest's_Bader_charge_e": 1.64, "cell's_moment_μB": 0, "lowest_empty_level": {"over_the_film's_valence_edge_eV": 0.91, "share_on_the_guest": 0.52}, "film's_strain_energy_eV": 4.28, "atoms_within_3.6_Å_of_the_guest_xyz": "Se -0.88 1.07 2.16; Se -2.23 0.97 -0.88; Se -0.49 -1.50 -2.10; Se 1.23 -2.36 0.60; Se 0.54 2.66 -0.54; Se 2.42 0.79 1.23; As 2.80 0.41 -1.17"}, "hops": [{"top_eV": 2.69, "top_is": "the highest point of a pull or a band, as no saddle converged", "neighbours_at_the_top_Å": "Se 2.57, Se 2.59, Se 2.63, Se 2.73, Se 2.77, Se 2.82, As 3.06", "next_site_eV": 0.38, "neighbours_there_Å": "Se 2.50, Se 2.51, Se 2.53, Se 2.55, As 2.56, Se 2.77, As 3.14", "guest_moves_Å": 1.4, "film's_largest_move_Å": 3.9, "lesser_sites_passed": 3}, {"top_eV": 1.09, "neighbours_at_the_top_Å": "Se 2.37, Se 2.38, Se 2.44, Se 2.53, As 2.76, As 2.86, As 3.04", "next_site_eV": 0.51, "neighbours_there_Å": "Se 2.38, Se 2.43, Se 2.43, Se 2.52, As 2.58", "guest_moves_Å": 1.3, "film's_largest_move_Å": 1.3}, {"top_eV": 1.09, "neighbours_at_the_top_Å": "As 2.43, Se 2.46, Se 2.51, Se 2.62, Se 2.64, Se 2.65", "next_site_eV": 0.56, "neighbours_there_Å": "Se 2.45, Se 2.47, As 2.51, Se 2.51, Se 2.66, As 2.93", "guest_moves_Å": 1.3, "film's_largest_move_Å": 1.3, "lesser_sites_passed": 2}, {"top_eV": 2.17, "neighbours_at_the_top_Å": "Se 2.36, Se 2.41, Se 2.45, As 2.56, Se 2.63, As 3.36", "next_site_eV": 0.43, "neighbours_there_Å": "Se 2.29, Se 2.43, Se 2.46, Se 2.48, As 2.98", "guest_moves_Å": 5.4, "film's_largest_move_Å": 4.2, "lesser_sites_passed": 2}, {"top_eV": 2.14, "neighbours_at_the_top_Å": "Se 2.28, Se 2.45, As 2.52, Se 2.71, Se 2.92, Se 3.06", "next_site_eV": 1.46, "neighbours_there_Å": "Se 2.27, Se 2.38, Se 2.59, Se 2.61, As 2.74", "guest_moves_Å": 2.6, "film's_largest_move_Å": 0.7}, {"top_eV": 2.0, "neighbours_at_the_top_Å": "Se 2.23, Se 2.46, Se 2.49, As 2.69, Se 3.04", "next_site_eV": 1.83, "neighbours_there_Å": "Se 2.24, Se 2.46, Se 2.53, Se 2.63, Se 2.90, As 2.97", "guest_moves_Å": 2.9, "film's_largest_move_Å": 3.6, "lesser_sites_passed": 4}], "film's_bonds_changed_at_the_end": {"broken": {"As–Se": 11, "As–As": 1, "Se–Se": 1}, "made": {"As–Se": 11, "As–As": 1, "Se–Se": 1}}, "lasting_change_in_the_film_eV": 0.19}}, "cell 2": {"search": "228 pulls (79 of them drawing together atoms of the film that had lost a bond) and 10 bands met 233 sites and 6 converged saddles, in 15,348 force calls, of which the last 8,175 gained little or nothing.", "r²SCAN": {"first_site": {"film's_bonds_changed": {"broken": {"As–Se": 3, "Se–Se": 1}, "made": {"As–As": 1, "As–Se": 1}}, "neighbours_Å": "Se 2.40, Se 2.50, Se 2.51, Se 2.58, Se 2.68, Se 2.76", "guest's_Bader_charge_e": 1.7, "cell's_moment_μB": 0, "lowest_empty_level": {"over_the_film's_valence_edge_eV": 1.29, "share_on_the_guest": 0.45}, "film's_strain_energy_eV": 3.62, "atoms_within_3.6_Å_of_the_guest_xyz": "Se 1.88 -0.95 -1.14; Se 0.67 -0.62 2.32; Se 0.83 2.37 -0.02; Se -1.87 -1.77 -0.09; Se -1.14 0.89 -2.26; Se -1.90 1.53 1.29; As 0.94 -0.06 -3.24; As -0.14 1.59 2.99; As -2.55 -0.52 2.46"}, "highest_top": {"distance_from_the_lowest_site_Å": 3.2, "film's_bonds_changed_since_then": {"broken": {"As–Se": 1, "As–As": 1}, "made": {"As–Se": 3}}, "neighbours_Å": "Se 2.46, As 2.61, Se 2.62, Se 2.69, As 2.71, As 2.79, Se 2.89", "guest's_Bader_charge_e": 1.51, "cell's_moment_μB": 0.0, "guest's_Hirshfeld_moment_μB": 0.26, "highest_filled_level": {"over_the_film's_valence_edge_eV": 0.31, "share_on_the_guest": 0.15}, "lowest_empty_level": {"over_the_film's_valence_edge_eV": 0.91, "share_on_the_guest": 0.41}, "film's_strain_energy_eV": 3.17, "atoms_within_3.6_Å_of_the_guest_xyz": "Se -0.41 0.16 -2.43; As 0.34 2.58 0.10; Se -0.66 -2.20 1.26; Se 2.59 -0.09 -0.70; As -2.00 0.08 1.81; As 1.39 -2.22 -0.96; Se -2.81 -0.51 -0.44; As 1.80 1.00 -2.77"}, "hops": [{"top_eV": 1.27, "neighbours_at_the_top_Å": "Se 2.41, Se 2.50, Se 2.53, Se 2.56, Se 2.71, Se 2.76, As 2.85", "next_site_eV": 0.77, "neighbours_there_Å": "Se 2.49, Se 2.49, Se 2.57, As 2.62, Se 2.71, Se 2.73, Se 2.77", "guest_moves_Å": 0.4, "film's_largest_move_Å": 1.3}, {"top_eV": 1.34, "neighbours_at_the_top_Å": "Se 2.37, Se 2.42, Se 2.58, Se 2.63, Se 2.70, Se 2.74", "next_site_eV": 0.77, "neighbours_there_Å": "Se 2.37, Se 2.49, Se 2.58, Se 2.60, As 2.65, Se 2.69", "guest_moves_Å": 1.8, "film's_largest_move_Å": 1.0, "lesser_sites_passed": 1}, {"top_eV": 3.25, "top_is": "the highest point of a pull or a band, as no saddle converged", "neighbours_at_the_top_Å": "Se 2.46, As 2.61, Se 2.62, Se 2.69, As 2.71, As 2.79, Se 2.89", "next_site_eV": 1.36, "neighbours_there_Å": "As 2.56, Se 2.57, Se 2.58, Se 2.68, Se 2.71, Se 2.78, Se 2.83, As 2.94", "guest_moves_Å": 2.4, "film's_largest_move_Å": 1.8}, {"top_eV": 2.13, "top_is": "the highest point of a pull or a band, as no saddle converged", "neighbours_at_the_top_Å": "Se 2.50, Se 2.52, Se 2.58, As 2.59, Se 2.63, As 2.65", "next_site_eV": 1.39, "neighbours_there_Å": "Se 2.44, Se 2.61, Se 2.61, As 2.61, As 2.66, Se 2.69, Se 2.73", "guest_moves_Å": 2.1, "film's_largest_move_Å": 1.5}, {"top_eV": 2.03, "top_is": "the highest point of a pull or a band, as no saddle converged", "neighbours_at_the_top_Å": "Se 2.40, Se 2.45, Se 2.53, As 2.60, As 2.62, Se 2.70", "next_site_eV": 0.62, "neighbours_there_Å": "Se 2.41, Se 2.45, Se 2.53, Se 2.56, Se 2.71, As 2.73", "guest_moves_Å": 2.6, "film's_largest_move_Å": 3.1, "lesser_sites_passed": 3}, {"top_eV": 2.49, "top_is": "the highest point of a pull or a band, as no saddle converged", "neighbours_at_the_top_Å": "Se 2.45, Se 2.47, Se 2.50, Se 2.55, As 2.79, Se 3.05", "next_site_eV": 1.85, "neighbours_there_Å": "Se 2.46, Se 2.54, Se 2.56, Se 2.60, Se 2.64, Se 2.73", "guest_moves_Å": 2.4, "film's_largest_move_Å": 1.7}], "film's_bonds_changed_at_the_end": {"broken": {"As–Se": 7, "As–As": 1}, "made": {"As–As": 1, "As–Se": 6}}, "lasting_change_in_the_film_eV": 0.06}}}, "doubts": ["Some of these results are doubtful; see the notes after them."], "notes_on_the_results": {"doubts": ["The highest top in cell 1 is the highest point of a pull or a band, as no saddle converged, so it's rough.", "At the lowest site in cell 1, the guest binds to or undoes a flaw of the cell's own (As with 4 bonds, Se with 3 bonds), which may hold some of the charge, and may be rarer in a real film.", "At the highest top in cell 2, the state in HSE06 has opposite spins on different atoms, but the structure was found without spin.", "The highest top in cell 2 is the highest point of a pull or a band, as no saddle converged, so it's rough.", "At the lowest site in cell 2, the guest binds to or undoes a flaw of the cell's own (Se with 1 bonds), which may hold some of the charge, and may be rarer in a real film."]}, "run_times": ["further relaxations at one charge, in r²SCAN at the searches' cutoff, in our DFT code, 2 runs (106 atoms): 182 to 188 s each on one H100.", "a stretch of the search for hops, in r²SCAN at the searches' cutoff, in our DFT code, 5 runs (106 atoms): 384 to 2,126 s each on one H100.", "searches for saddles and their ends with a learned potential, and not DFT, 4 runs (106 atoms): 431 to 750 s each on one shared H100.", "saddles from proposed paths, in r²SCAN at the searches' cutoff, in our DFT code (106 atoms): 234 s on one H100.", "bands that could complete a lower chain, in r²SCAN at the searches' cutoff, in our DFT code, 2 runs (106 atoms): 29 to 63 s each on one H100.", "single points in r²SCAN, with the search for lower states, in our DFT code, 8 runs (105 to 106 atoms): 470 to 3,575 s each on 8 vCPUs (AMD EPYC 9755).", "single points in r²SCAN, then r²SCAN+rVV10, then PBEsol, with the search for lower states, in our DFT code, 4 runs (106 atoms): 685 to 1,692 s each on 8 vCPUs (AMD EPYC 9755).", "single points in HSE06, then DD-PBE0, with the search for lower states, in our DFT code, 4 runs (106 atoms): 53 to 83 s each on one H100.", "relaxations of the film with the guest taken out, in r²SCAN at the searches' cutoff, in our DFT code, 2 runs (105 atoms): 745 to 1,050 s each on 4 vCPUs (AMD EPYC 9755)."]}